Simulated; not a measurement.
{"formula": "Ba2Ir2Ga", "space_group": "C2/c", "property": "optical response and colour of a metal", "method": {"name": "r²SCAN", "program": "dft", "known_error": "In our tests on 21 metals, its reflectance near 633 nm missed the measured one by 4 percentage points in the median, but by 19 to 28 in copper, TiN and AuAl₂, and in an earlier test by 38 in VN."}, "notes": ["The spectrum is that of independent particles, without local fields or spin–orbit coupling. The free electrons' damping isn't calculated, but taken as 0.1 eV. The transitions between bands are smeared by 0.1 eV, and their lifetimes, which would smooth peaks and dips, are left out.", "A reflectance is a flat surface's at normal incidence, and the colour is that of its mirror reflection in daylight. They and ε are means over polarisations. The film is free-standing and has that mean ε, and the sunlight is AM1.5G. The sphere is far smaller than the wavelength, and a value for a range is a mean over photon energy.", "The lowest plasmon is taken as the first energy at which ε₁ rises through zero with an ε₂ under 2, or under 5 if that zero is sharp. The strongest peak of energy loss can lie far higher. Over 8 eV ε₁ often grazes zero, so the plasmon can be many eV wide, and another zero could have counted. Its energy hasn't been tested against measurement."], "structure": {"cell": {"a": 10.136, "b": 6.447, "c": 7.836, "beta": 101.52}, "sites": [["Ba", "8f", 0.146, 0.1367, 0.1372], ["Ir", "8f", 0.1401, 0.3521, 0.5106], ["Ga", "4e", 0, 0.5666, 0.25]], "relaxed_in": "r²SCAN", "starting_structure": "a calculated one from the Alexandria database"}, "values": {"unscreened_plasma_energy_of_free_electrons_eV": 2.59, "least_unscreened_plasma_energy_over_polarisations_eV": 2.07, "polarisation_of_plasmon_and_onset": "in the direction in which the crystal conducts best", "lowest_plasmon_eV": 11.19, "interband_onset_eV": null, "reflectance_percent": {"450 nm": 45, "550 nm": 48, "633 nm": 48, "650 nm": 48}, "permittivity_at_633_nm": {"ε1": 7.2, "ε2": 18}, "interband_ε2": {"0.5 eV": 18, "0.75 eV": 22, "1 eV": 18, "1.25 eV": 18, "1.5 eV": 18, "2 eV": 17, "3 eV": 16, "5 eV": 5.8}, "colour_CIELAB": {"L*": 75, "a*": -1, "b*": 2, "C*": 2}, "sunlight_absorbed_by_an_opaque_piece_percent": 52, "daylight_through_a_10_nm_film_percent": 26, "width_of_hyperbolic_range_eV": 0.0, "absorption_of_a_small_sphere_in_water_um2_per_um3": {"400 to 700 nm": 13, "700 to 1350 nm": 4.8}, "mean_interband_ε2_from_800_to_2500_nm": 19}, "ground_state": {"method": "r²SCAN", "program": "dft", "energy_above_hull_meV_per_atom": 75, "magnetic_order": "none"}, "notes_on_the_results": {"notes": ["The free electrons' plasma energy is 2.59 eV (3.2 at 14° from a, 2.4 along b and 2.1 at 25° from c). The plasmon is given for light polarised in the direction in which the crystal conducts best. That polarisation's ε₁ first rises through zero at 0.55 eV, but with an ε₂ of 29 that is too damped to count as a plasmon. The lowest zero that is sharp, or has little loss, is the plasmon at 11.19 eV.", "Up to 8 eV, the mean ε₂ of the transitions between bands has a local peak of 22 at 0.7 eV. For light polarised in the direction in which the crystal conducts best, the ε₂ of the transitions between bands is already over 1 at 0.3 eV, the lowest energy that is looked at, so no onset is given. A clear window, in which it stays under 1 just above the plasmon, is looked for only where the plasmon lies under 5 eV.", "At 633 nm, by axis, ε is 0.02 + 21i at 34° from a, 10 + 19i at 46° from c and 11 + 13i along b. Depending on the polarisation, the reflectance runs from 42 to 54%, a contrast of 13 points by the unrounded values.", "The absorption of a small sphere of it in water has no strong, clear peak between 0.5 and 5 eV, but rises to 83 μm² per μm³ by 5 eV. The sphere's plasmon needs ε₁ near −3.5 and a small ε₂.", "From 5.47 eV to 7.05 eV, ε₁ is negative for one polarisation and positive for another, and that is the widest of several such stretches. But to count as hyperbolic it has to be larger in size than ε₂ in both, and no such range is 0.05 eV wide. Within that stretch it comes nearest at 5.72 eV, where ε is −2.0 + 4.5i at 29° from c and 0.57 + 5.0i along b."]}, "run_times": {"this_property": ["r²SCAN single point with independent-particle optics (10 atoms, 245 k-points, 178 bands, k·p interpolation between the k-points): 70 s on 16 vCPUs (AMD EPYC)."]}}